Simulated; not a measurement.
{"formula": "MnV2TeO7", "space_group": "P-1", "property": "band gap", "method": {"name": "HSE06, without phonons or spin–orbit coupling, but for the values that name the coupling", "program": "dft", "known_error": "In our tests on 44 magnetic insulators of 3d metals, HSE06 missed the measured gap, mostly an edge of absorption, by 0.7 eV on average, and was usually too wide."}, "notes": ["The least direct gap is taken within one spin.", "Excitations within a partly filled d shell can absorb light far below this gap.", "That is with the moments along c, and is only an estimate, since a magnet's band edges may be other states in the two methods.", "Coordinates of k are in the reciprocal axes of the conventional cell.", "The remaining notes are on the crystal's structure and ground state.", "r²SCAN+U can choose the wrong magnetic order, or give one to a crystal that really has none."], "values": {"band_gap_eV": 2.8, "gap_type": "indirect", "valence_top_at": "zone-boundary point k = (0, 0, 0.5)", "conduction_bottom_at": "zone-boundary point k = (0.5, 0, −0.5)", "least_direct_gap_eV": 2.84, "least_direct_gap_at": "zone-boundary point k = (0.5, 0, −0.5)", "band_gap_with_spin_orbit_eV": 2.8, "sizes_of_the_largest_moments_within_atomic_spheres_μB": {"Mn": 4.14, "V": 0.82}}, "structure": {"cell": {"a": 6.71, "b": 6.906, "c": 7.843, "alpha": 94.22, "beta": 113.66, "gamma": 114.83}, "sites": [["Mn", "2i", 0.0573, 0.4322, 0.3213], ["V", "2i", 0.0081, 0.0671, 0.8268], ["V", "2i", 0.4737, 0.6129, 0.8306], ["Te", "2i", 0.4452, 0.8088, 0.2143], ["O", "2i", 0.0529, 0.1317, 0.3474], ["O", "2i", 0.1542, 0.7568, 0.2463], ["O", "2i", 0.2345, 0.0911, 0.0852], ["O", "2i", 0.2509, 0.595, 0.6173], ["O", "2i", 0.2888, 0.7251, 0.9417], ["O", "2i", 0.3224, 0.3181, 0.8667], ["O", "2i", 0.3538, 0.5147, 0.2457]], "relaxed_in": "r²SCAN+U (U = 1.7 eV on Mn and 1 eV on V)", "starting_structure": "a measured one from the Crystallography Open Database"}, "ground_state": {"method": "r²SCAN+U", "program": "dft", "energy_above_hull_meV_per_atom": 0, "band_gap_eV": 1.38, "band_gap_with_spin_orbit_eV": 1.37, "magnetic_order": "ferromagnetic"}, "notes_on_the_results": {"notes": ["Both edges belong to the majority spin.", "Spin–orbit coupling doesn't change the gap in r²SCAN+U on this structure, and so is taken not to change HSE06's."]}, "run_times": {"this_property": ["HSE06 single point with band energies (22 atoms, 3×3×3 k-mesh, bands at 4 k-points, spin-polarised): 77 s on 16 vCPUs (AMD EPYC)."]}}